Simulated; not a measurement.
{"formula": "DyCo6Ge6", "space_group": "P6/mmm", "property": "phonon spectrum", "method": {"name": "harmonic phonons by finite displacements in r²SCAN", "program": "Our DFT code for the forces and phonopy 4.13 for the interpolation, with our own scripts for the force constants and sums", "known_error": "In our tests of r²SCAN, 11 of 136 crystals with a measured structure had an imaginary mode, and in 7 crystals whose lowest mode was at 20i to 73i cm⁻¹, VASP's lay within 9 cm⁻¹ of it."}, "notes": ["The force constants are from frozen waves at 12 distinct wavevectors, on a superlattice that is at least 18 Å across.", "The k-mesh stands for a supercell 37 Å across, and not the 48 or more that we aim at in a metal, to keep within our limits on one calculation's memory and time.", "Its magnetic state has less symmetry than its space group, as has any distortion that comes with it, which can split modes, and where it makes two kinds of one named point, the softer is listed.", "The electrons are smeared by 0.15 eV, which weakens any anomaly that comes from the Fermi surface.", "The zone's boundary is listed only where a wave doubles the cell.", "The k-points can move a metal's low modes far: in our tests a denser mesh raised one by half in one metal, and made a large imaginary one real in another.", "The spectrum is that of this magnetic state, and weak moments that the real metal lacks could hide an instability.", "The dispersion's lines are in the reciprocal axes of the conventional cell, and run from Γ up to the wave that doubles the primitive cell. A point with * is interpolated, which is least sure for the lowest branches, and can make a real mode imaginary. The moments make some equivalent directions unlike. Each line is only one of those, and its indices don't say which.", "A negative frequency is an imaginary one.", "Our tests of these vibrations against measurement had no crystal with a partly filled 4f shell in the core.", "The remaining notes are on the crystal's structure and ground state.", "Dy is calculated as trivalent, with its 4f electrons held in the core, so their moment and levels are left out. Its PAW file is pslibrary's, regenerated with an added f projector that was set by agreement with VASP.", "r²SCAN puts the magnetic metals Cr, Fe and Co too low in energy beside many of their compounds, so one that has been made can seem unstable, most of all where that element is among its competing phases.", "r²SCAN can give a metal moments that are too large, or that the real one lacks, and can choose the wrong order."], "caution": "Some of these results are doubtful; see the notes after them.", "values": {"has_imaginary_modes": true, "most_imaginary_frequency_cm-1": -90, "most_imaginary_at": "Γ", "highest_frequency_cm-1": 347, "optical_frequencies_at_gamma_cm-1": [-90, -74, 85, 86, 95, 111, 114, 120, 122, 132, 136, 137, 139, 145, 145, 157, 158, 171, 183, 192, 201, 201, 221, 226, 227, 229, 232, 250, 265, 266, 277, 279, 283, 327, 328, 347], "frequencies_at_zone_boundary_cm-1": {"A": [-84, -83, 59, 59, 60, 60, 111, 112, 115, 115, 120, 121, 132, 136, 137, 140, 140, 143, 143, 156, 158, 187, 198, 199, 200, 205, 206, 208, 220, 222, 270, 271, 272, 272, 273, 281, 337, 340, 341], "M": [-34, 9, 62, 78, 90, 91, 105, 118, 122, 125, 128, 129, 130, 139, 142, 147, 151, 156, 164, 166, 170, 177, 189, 191, 192, 202, 220, 226, 235, 237, 243, 249, 249, 264, 283, 294, 319, 327, 328], "L": [-21, -21, 67, 94, 96, 103, 113, 122, 125, 127, 128, 129, 131, 133, 139, 144, 159, 160, 166, 167, 167, 167, 191, 199, 201, 208, 208, 221, 232, 233, 236, 240, 241, 244, 292, 294, 323, 325, 342]}, "dispersion_cm-1": {"(ζ, 0, 0)": {"ζ = 0": [-90, -74, 0, 0, 0, 85, 86, 95, 111, 114, 120, 122, 132, 136, 137, 139, 145, 145, 157, 158, 171, 183, 192, 201, 201, 221, 226, 227, 229, 232, 250, 265, 266, 277, 279, 283, 327, 328, 347], "ζ = 1/4": [-68, -55, 54, 66, 78, 91, 94, 95, 116, 121, 129, 131, 134, 135, 139, 139, 142, 153, 155, 170, 173, 180, 181, 200, 202, 218, 220, 233, 233, 235, 246, 253, 266, 274, 278, 283, 322, 327, 339], "ζ = 1/2": [-34, 9, 62, 78, 90, 91, 105, 118, 122, 125, 128, 129, 130, 139, 142, 147, 151, 156, 164, 166, 170, 177, 189, 191, 192, 202, 220, 226, 235, 237, 243, 249, 249, 264, 283, 294, 319, 327, 328]}, "(ζ, ζ, 0)": {"ζ = 0": [-90, -74, 0, 0, 0, 85, 86, 95, 111, 114, 120, 122, 132, 136, 137, 139, 145, 145, 157, 158, 171, 183, 192, 201, 201, 221, 226, 227, 229, 232, 250, 265, 266, 277, 279, 283, 327, 328, 347], "ζ = 1/3*": [77, 79, 82, 85, 93, 104, 105, 105, 109, 120, 123, 124, 127, 130, 131, 138, 152, 153, 170, 171, 185, 188, 191, 191, 194, 197, 224, 225, 225, 229, 241, 243, 255, 256, 303, 305, 310, 313, 327], "ζ = 1/2": [-6, 35, 69, 78, 93, 101, 105, 120, 125, 126, 129, 130, 135, 142, 143, 147, 147, 147, 160, 162, 170, 179, 188, 192, 201, 210, 219, 224, 235, 240, 243, 248, 251, 264, 286, 287, 317, 327, 328]}, "(0, 0, ζ)": {"ζ = 0": [-90, -74, 0, 0, 0, 85, 86, 95, 111, 114, 120, 122, 132, 136, 137, 139, 145, 145, 157, 158, 171, 183, 192, 201, 201, 221, 226, 227, 229, 232, 250, 265, 266, 277, 279, 283, 327, 328, 347], "ζ = 1/4*": [-88, -77, 32, 33, 70, 78, 79, 111, 113, 113, 118, 119, 124, 130, 138, 138, 144, 144, 156, 158, 177, 187, 194, 200, 200, 201, 218, 220, 225, 228, 259, 267, 268, 276, 277, 283, 331, 335, 345], "ζ = 1/2": [-84, -83, 59, 59, 60, 60, 111, 112, 115, 115, 120, 121, 132, 136, 137, 140, 140, 143, 143, 156, 158, 187, 198, 199, 200, 205, 206, 208, 220, 222, 270, 271, 272, 272, 273, 281, 337, 340, 341]}}, "density_of_states": {"bin_width_cm-1": 20, "percent_of_modes": [0, 1, 1, 4, 6, 7, 16, 9, 7, 7, 7, 10, 6, 4, 4, 2, 6, 1], "percent_imaginary": 2.9}, "mean_frequency_cm-1": null, "zero_point_energy_meV_per_atom": null, "vibrational_entropy_J_per_K_mol_atoms": null, "isochoric_heat_capacity_J_per_K_mol_atoms": null}, "structure": {"cell": {"a": 5.067, "c": 7.781}, "sites": [["Dy", "1a", 0, 0, 0], ["Co", "6i", 0.5, 0, 0.2511], ["Ge", "2c", "1/3", "2/3", 0], ["Ge", "2d", "1/3", "2/3", 0.5], ["Ge", "2e", 0, 0, 0.3454]], "relaxed_in": "r²SCAN", "starting_structure": "a calculated one from the Materials Project"}, "ground_state": {"method": "r²SCAN", "program": "our DFT code", "energy_above_hull_meV_per_atom": 78, "magnetic_order_without_4f_moments": "antiferromagnetic"}, "notes_on_the_results": {"notes": ["The imaginary modes weren't calculated again with more k-points, although too few can make one where the bands are steep.", "There are imaginary modes at 8 of the 12 wavevectors that were calculated. The lowest calculated mode is 90i cm⁻¹ at Γ. It has 100% of its kinetic energy on Co, and moves the atoms mostly perpendicular to c. Co moves furthest. So in r²SCAN the crystal would distort at 0 K, but that functional can invent such a mode in a magnetic metal. In our test it gave a stable ferromagnet (hcp Co) a mode of about 250i cm⁻¹ in two codes, where PBEsol has a real one at 266 cm⁻¹.", "The sums over the modes don't count as values, since they need every mode to be real. With every imaginary mode, which is 2.9% of all, taken as a real one of the same size, the sums over the zone give a mean frequency of 177 cm⁻¹, a zero-point energy of 33.0 meV per atom, and at 298 K an entropy of 32.6 and a heat capacity of 23.3 J/(K·mol of atoms).", "The forces are those of its calculated antiferromagnetic order at 0 K.", "The remaining notes are on the crystal's structure and ground state.", "Another structure of this formula, one built by analogy with a form of DyFe₆Ge₆, in space group Cmc2_1, lies 5 meV per atom below the crystal."]}, "run_times": {"this_property": ["Our DFT code, r²SCAN single point, 126 runs (spin-polarised): from 38 s (13 atoms, 256 k-points) to 17 min (52 atoms, 64 k-points) on 16 vCPUs, summing to 15 h.", "phonopy, phonon spectrum and thermal properties from given force constants (13 atoms): 2 s on 4 vCPUs (AMD EPYC).", "phonopy, phonon density of states from given force constants (13 atoms): 2 s on 4 vCPUs (AMD EPYC).", "phonopy, phonon dispersion from given force constants (13 atoms): 2 s on 4 vCPUs (AMD EPYC).", "Together these used 233 vCPU-hours."]}}